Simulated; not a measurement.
{"formula": "Mn3O4", "space_group": "I4_1/amd", "property": "the electronic and static permittivities, Born charges and optical vibrations at Γ", "method": {"name": "the dielectric response, starting from the crystal as relaxed in RPBE", "program": "our DFT code", "run_in": "RPBE", "as_run": ["Our DFT code calculated the response to a field and the vibrations at Γ by perturbation theory in RPBE, for the relaxed crystal, in its magnetic order and averaged over that order's domains."], "by_quantity": ["birefringence: RPBE, of the electrons alone, at long wavelengths; in size", "refractive index: RPBE, of the electrons alone, at long wavelengths"], "in_general": "Perturbation theory gives the electronic permittivity and, except in most magnets, the Born charges. Where it can't take the ground state's functional, another stands in. Harmonic vibrations give the ions' part. Against measurements, r²SCAN's electronic permittivity was typically 5% off (HSE06's 2%), at worst 31% high or 66% low, and the top frequency 3%. Across 120 crystals, r²SCAN's static permittivity was typically 4% off below 20, and 21% above. Our DFT code gives the electrons' response and force constants. A repeat uses VASP. Our own scripts take slopes where runs give only forces or Berry phases, impose symmetry and sum rules, find the modes, and apply Gonze and Lee's formulas.", "caveats": ["In our tests r²SCAN's ε∞ was 7% above measurement in GaAs, but 29% in Cu₂O, whose band edge has d states."]}, "notes": ["Our DFT code calculated the response to a field and the vibrations at Γ by perturbation theory in RPBE, for the relaxed crystal, in its magnetic order and averaged over that order's domains."], "caution": "Some of these results are doubtful; see the notes after them.", "values": {"electronic_permittivity": 7.53, "static_permittivity": 15.7, "refractive_index": 2.743, "birefringence": 0.415, "lowest_optical_vibration_at_Γ_in_cm⁻¹": 107, "highest_vibration_at_Γ_without_the_longitudinal_shift_in_cm⁻¹": 572, "highest_vibration_at_Γ_with_the_longitudinal_shift_in_cm⁻¹": 612}, "structure": {"origin_choice": 2, "cell": {"a": 5.799, "c": 9.844}, "sites": [["Mn", "4a", 0, 0.75, 0.125], ["Mn", "8d", 0, 0, 0.5], ["O", "16h", 0, 0.0269, 0.2535]], "relaxed_in": "RPBE", "starting_structure": "a measured one from the Crystallography Open Database"}, "notes_on_the_results": {"notes": ["Electronic permittivity ε∞, with the ions held: 8.26 in the plane of a and b and 6.05 along c, with a mean of 7.53. Well below the gap and above the vibrations, the mean gives a refractive index of 2.743, and the birefringence is 0.415, with the lower index for a field along c. In RPBE, whose gaps are usually too narrow, the least direct gap is only 1.04 eV, so the index and the figures that follow from it may be too large. In our tests r²SCAN's ε∞ was 7% above measurement in GaAs, but 29% in Cu₂O, whose band edge has d states.", "Born charges in e, as means over directions: Mn1 +2.32, Mn2 +3.07 (principal values +2.07, +2.21 and +4.93), O −2.12 (principal values −2.68, −2.15 and −1.52).", "Static permittivity, with the ions free and the cell held: 15.4 in the plane of a and b and 16.4 along c, with a mean of 15.7. Of the 8.22 that the ions add to the mean, 2.99 comes from the vibration at 443 cm⁻¹ (kinetic energy 67% O and 33% Mn), 2.25 from that at 236 cm⁻¹ (66% O and 34% Mn) and 0.93 from that at 150 cm⁻¹ (91% Mn). The lowest vibration that adds 0.1 or more is at 107 cm⁻¹ (86% Mn and 14% O), and adds 0.14. The polar vibrations' mean frequency, weighted by what each adds and taken over inverse squares, is 243 cm⁻¹.", "Optical vibrations at Γ, without the longitudinal shift, run from 107 to 572 cm⁻¹, and number 39. The lowest one's kinetic energy is 86% Mn and 14% O, and the highest one's 85% O and 15% Mn. With the field that a long polar wave brings, the highest frequency in any direction is 612 cm⁻¹, and that vibration's kinetic energy is 69% O and 31% Mn."], "on_the_method": {"caveats": ["In RPBE, whose gaps are usually too narrow, the least direct gap is only 1.04 eV, so the index and the figures that follow from it may be too large."]}}, "run_times": {"this_calculation": ["Our DFT code, RPBE DFPT Γ-point phonons, permittivity and Born charges with their ground state (14 atoms, 128 k-points, 128-point k-mesh for the field's response in a reduced basis, spin-polarised): 8.7 min on 16 vCPUs (AMD EPYC)."]}}